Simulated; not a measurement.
{"formula": "HfVW", "space_group": "Imma", "property": "relaxed structure and formation energy", "method": {"name": "r²SCAN", "program": "dft", "known_error": "On alloys and other crystals with few anions or none in our tests, it missed measured formation enthalpies by 0.05 eV per atom and volumes by 1.5% on average. Its competing phases and elements may have used any of our builds. Put on one zero, their energies agreed within 0.13 meV per atom in nine of ten, but about one magnetic run in fifty ended in another state."}, "notes": ["A learned potential took the relaxation's first steps, and DFT finished it. No distortion of lower symmetry was looked for, except any that an order of spins or orbitals brings, so the crystal may be unstable against one.", "The values with spin–orbit coupling rest on a further run, with no atom moved. All the others leave it out.", "The hull is built from a list of measured and predicted phases of these elements, in the same method. Most of those were relaxed by a learned potential and then loosely by DFT, which in a few left the potential's cell as it was.", "In our tests the cohesive energies of 22 transition metals missed by 0.4 eV per atom on average, and a compound carries its elements' errors in proportion.", "The states at the Fermi level are averaged over about 0.1 eV.", "The formation energy is relative to hcp Hf, bcc V and bcc W.", "Our list of phases has no other structure of this formula, so none was compared."], "values": {"formation_energy_eV_per_atom": -0.103, "energy_above_hull_meV_per_atom": 1, "cohesive_energy_eV_per_atom": 6.44, "band_gap_eV": 0.0, "states_at_fermi_level_per_eV_per_atom": 1.33, "unenhanced_sommerfeld_coefficient_mJ_per_K2_per_mol_of_atoms": 3.14, "density_g_per_cm3": 13.38, "volume_Å3_per_atom": 17.09, "magnetic_order": "none", "formation_energy_with_spin_orbit_eV_per_atom": -0.104, "band_gap_with_spin_orbit_eV": 0.0, "states_at_fermi_level_with_spin_orbit_per_eV_per_atom": 1.26, "dimensions_of_bonding": 3, "is_polar": false, "nearest_neighbours_Å": {"V–W": 2.62, "Hf–V": 3.07}, "neighbours": {"Hf": "6 V (2 at 3.07 and 4 at 3.08 Å), 6 W (2 at 3.07 and 4 at 3.09 Å) and 4 Hf (2 at 3.21 and 2 at 3.22 Å)", "V": "4 W at 2.62 Å, 2 V at 2.64 Å and 6 Hf (2 at 3.07 and 4 at 3.08 Å) [icosahedron]", "W": "4 V at 2.62 Å, 2 W at 2.63 Å and 6 Hf (2 at 3.07 and 4 at 3.09 Å) [icosahedron]"}, "lowest_mixture_of_other_formulas": [{"formula": "Hf2VW3", "space_group": "R-3m", "share_of_atoms": 0.667, "formation_energy_eV_per_atom": -0.157, "structure_is_from": "our own calculations"}, {"formula": "V", "share_of_atoms": 0.222}, {"formula": "Hf", "share_of_atoms": 0.111}], "energy_above_that_mixture_meV_per_atom": 1}, "structure": {"cell": {"a": 5.261, "b": 5.273, "c": 7.393}, "sites": [["Hf", "4e", 0, 0.25, 0.6252], ["V", "4a", 0, 0, 0], ["W", "4c", 0.25, 0.25, 0.25]], "relaxed_in": "r²SCAN", "before_relaxation": {"source": "a calculated one, made by putting other elements into a structure from the Materials Project or the Crystallography Open Database and relaxing it with the learned potential PET-OMat", "space_group": "Imma", "cell": {"a": 5.266, "b": 5.31, "c": 7.431}, "sites": [["Hf", "4e", 0, 0.25, 0.625], ["V", "4a", 0, 0, 0], ["W", "4c", 0.25, 0.25, 0.25]]}}, "notes_on_the_results": {"notes": ["The relaxed crystal is itself among the listed phases, one from OQMD.", "No lower state came from starting with parallel or opposed spins."]}, "run_times": {"relaxation_and_ground_state": ["The learned potential PET-OMat, first guess at the structure, which DFT may not use (6 atoms): 10 s on 4 vCPUs (AMD EPYC).", "r²SCAN single point, 2 runs (6 atoms): 15 s (108 k-points, spin-polarised) and 64 s (10×10×10 k-mesh) on 4 vCPUs.", "r²SCAN relaxation (6 atoms, 7×7×7 k-mesh, 5 steps): 6 s on 16 vCPUs (AMD EPYC).", "r²SCAN relaxation (6 atoms, 10×10×10 k-mesh, 4 steps): 33 s on 4 vCPUs (Intel Xeon 6975P-C).", "r²SCAN single point, 9 runs (6 atoms, light settings): from 6 s (432 k-points) to 30 s (432 k-points, spin-polarised) on 4 vCPUs (AMD EPYC), summing to 2.6 min.", "r²SCAN single point, 6 runs (spin-polarised, light settings): from 13 s to 29 s (both of those: 12 atoms, 216 k-points) on 16 vCPUs (AMD EPYC), summing to 1.9 min.", "r²SCAN single point with band energies (6 atoms, 432 k-points, bands at 326 k-points): 21 s on 4 vCPUs (Intel Xeon 6975P-C).", "r²SCAN single point with density of states (6 atoms, 6×6×6 k-mesh, 12×12×12 k-mesh for the density of states): 17 s on 4 vCPUs (Intel Xeon Platinum 8375C).", "r²SCAN+SOC single point with density of states (6 atoms, 6×6×6 k-mesh, 12×12×12 k-mesh for the density of states): 22 s on 16 vCPUs (Intel Xeon).", "Together these used 59 vCPU-minutes."]}}